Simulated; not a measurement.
{"formula": "LaYCuSi3", "space_group": "Fmmm", "property": "relaxed structure and formation energy", "method": {"name": "r²SCAN", "program": "dft", "known_error": "On alloys and other crystals with few anions or none in our tests, it missed measured formation enthalpies by 0.05 eV per atom and volumes by 1.5% on average. Its competing phases and elements may have used one too. Put on one zero, their energies agreed within 0.13 meV per atom in nine of ten, but about one magnetic run in fifty ended in another state."}, "notes": ["A learned potential took the relaxation's first steps, and DFT finished it. No distortion of lower symmetry was looked for, except any that an order of spins or orbitals brings, so the crystal may be unstable against one.", "The hull is built from a list of measured and predicted phases of these elements, in the same method. Most of those were relaxed by a learned potential and then loosely by DFT, which in a few left the potential's cell as it was.", "In our tests the cohesive energies of 22 transition metals missed by 0.4 eV per atom on average, and a compound carries its elements' errors in proportion.", "The states at the Fermi level are averaged over about 0.1 eV.", "A label such as Si1 counts that element's sites, in the structure's order.", "Our list of phases has no other structure of this formula, so none was compared."], "values": {"formation_energy_eV_per_atom": -0.797, "energy_above_hull_meV_per_atom": 8, "cohesive_energy_eV_per_atom": 5.12, "band_gap_eV": 0.0, "states_at_fermi_level_per_eV_per_atom": 0.29, "unenhanced_sommerfeld_coefficient_mJ_per_K2_per_mol_of_atoms": 0.69, "density_g_per_cm3": 5.17, "volume_Å3_per_atom": 20.09, "magnetic_order": "none", "dimensions_of_bonding": 3, "is_polar": false, "nearest_neighbours_Å": {"Cu–Si": 2.25, "Y–Si": 3.13, "La–Si": 3.17}, "neighbours": {"La": "10 Si (6 at 3.17 and 4 at 3.19 Å), 2 Cu at 3.20 Å, 4 Y at 4.03 Å and 2 La at 4.04 Å", "Y": "8 Si (4 at 3.13 and 4 at 3.14 Å) and 4 Cu at 3.16 Å", "Cu": "3 Si (1 at 2.25 and 2 at 2.28 Å), 4 Y at 3.16 Å and 2 La at 3.20 Å", "Si1": "1 Cu at 2.25 Å, 2 Si at 2.37 Å, 4 Y at 3.14 Å and 2 La at 3.17 Å", "Si2": "1 Cu at 2.28 Å, 2 Si at 2.37 and 2.41 Å, 2 Y at 3.13 Å and 4 La (2 at 3.17 and 2 at 3.19 Å)"}, "lowest_mixture_of_other_formulas": [{"formula": "La2CuSi3", "space_group": "Fmmm", "share_of_atoms": 0.5, "formation_energy_eV_per_atom": -0.811, "structure_is_from": "Alexandria"}, {"formula": "Y2CuSi3", "space_group": "Fmmm", "share_of_atoms": 0.5, "formation_energy_eV_per_atom": -0.8, "structure_is_from": "OQMD"}], "energy_above_that_mixture_meV_per_atom": 8}, "structure": {"cell": {"a": 8.07, "b": 8.578, "c": 13.932}, "sites": [["La", "8h", 0, 0.2442, 0], ["Y", "8f", 0.25, 0.25, 0.25], ["Cu", "8i", 0, 0, 0.3324], ["Si", "8i", 0, 0, 0.1711], ["Si", "16n", 0.2451, 0, 0.4136]], "relaxed_in": "r²SCAN", "before_relaxation": {"source": "a calculated one from the Open Quantum Materials Database", "space_group": "Fmmm", "cell": {"a": 8.09, "b": 8.493, "c": 13.955}, "sites": [["La", "8h", 0, 0.2439, 0], ["Y", "8f", 0.25, 0.25, 0.25], ["Cu", "8i", 0, 0, 0.3325], ["Si", "8i", 0, 0, 0.1705], ["Si", "16n", 0.2456, 0, 0.4139]]}}, "notes_on_the_results": {"notes": ["The formation energy is relative to double hcp La, hcp Y (ferromagnetic in r²SCAN, unlike the real metal; the moments lower it by about 40 meV per atom), fcc Cu and diamond Si.", "The relaxed crystal is itself among the listed phases, one from OQMD.", "No lower state came from starting with parallel or opposed spins.", "Its electrons could fill whole bands, but these overlap the next by at least 0.75 eV."]}, "run_times": {"relaxation_and_ground_state": ["The learned potential PET-MAD, first guess at the structure, which DFT may not use (12 atoms): 12 s on 4 vCPUs (AMD EPYC).", "r²SCAN single point, 7 runs (12 atoms): from 13 s (144 k-points, light settings) to 41 s (144 k-points, spin-polarised, light settings) on 4 vCPUs (AMD EPYC), summing to 2.5 min.", "r²SCAN single point, 4 runs (24 atoms, 72 k-points, spin-polarised, light settings): 17 to 20 s each on 16 vCPUs (AMD EPYC), summing to 71 s.", "r²SCAN relaxation (12 atoms, 189 k-points, 5 steps): 11 s on 16 vCPUs (AMD EPYC).", "r²SCAN single point with band energies (12 atoms, 180 k-points, bands at 193 k-points): 17 s on 16 vCPUs (AMD EPYC).", "Together these used 37 vCPU-minutes."]}}